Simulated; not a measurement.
{"series": "Cu(hfac)(cod)* → Cu(cyclo[CCH2CH2CHCHCH2CH2CH])(hfac)* + H* (cod is 1,5-cyclooctadiene, C8H12) (hfac is hexafluoroacetylacetonate, C5HO2F6), on the clean faces of conductors", "what_changes": "the face", "about": "These values are gathered from the members' own records, and the series may have further members that aren't given here. A pair of members is compared in the methods that have both. The methods disagree on it if two put it in opposite orders, each by more than any stated margin, and it's otherwise too close to tell if one is within that margin. Signs are counted likewise. A percentage is null where the mean size is within the margin. Agreement between methods doesn't show that they're right.", "quantities": [{"quantity": "the reaction's energy, in eV", "methods_and_checks": ["Plane-wave PAW DFT. rev-vdW-DF2 made the structures and vibrations, from starts that learned potentials proposed, and r²SCAN+rVV10, optB88-vdW and RPBE are single points on those structures. optB88-vdW is close kin to rev-vdW-DF2, so their agreement shows little, and RPBE has no dispersion, so it binds large fragments too weakly. A star marks what is adsorbed. Each fragment is alone in its cell on a clean face, where a film that grows is crowded and rough. Energies are electronic, with no zero-point energy unless they say so. Against 9 binding energies of H, O and small molecules on Ru, Rh and Ir, derived from measurements, the mean absolute error was 0.33 eV (29% of the mean size) in rev-vdW-DF2, 0.49 (43%) in r²SCAN+rVV10, 0.33 (29%) in optB88-vdW and 0.29 (25%) in RPBE. In rev-vdW-DF2, all of them were too strong. RPBE's error is mostly that of NH₃ and two alkanes, which it binds too weakly or not at all. In rev-vdW-DF2, 7 differences between them of over 0.2 eV (0.61 on average) were 25% off, and 100% had the right sign. So rev-vdW-DF2 missed our pass mark (0.2 eV and 25%, with differences under 50% off and 85% right in sign). Trends between faces are barely tested. No measured case had a halogen, a precursor or a large ligand, or was on Mo or a compound. In all 26 whole reactions that were checked against tabulated enthalpies (of metal halides, carbonyls and RuO₄), all four methods put the way from the gaseous precursor to the film too far uphill, by a mean 1.6 to 1.9 eV a molecule (47% to 57% of the mean size). Their spread doesn't show this error, and how it's shared among the steps is unknown."], "members": [{"member": "θ-CuAl₂(001)", "note": "Cu(cyclo[CCH2CH2CHCHCH2CH2CH])(hfac)* moves an atom of the slab by 0.78 Å, so it doesn't simply lie on the face as that was cut.", "rev-vdW-DF2": -0.32, "r²SCAN+rVV10": -0.41, "optB88-vdW": -0.38, "RPBE": -0.18}, {"member": "θ-CuAl₂(101)", "rev-vdW-DF2": 0.25, "r²SCAN+rVV10": 0.07, "optB88-vdW": 0.29, "RPBE": 0.51}]}, {"quantity": "the barrier, as the rise from the reactants to the highest of them, the top and the products, in eV"}]}